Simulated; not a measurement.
{"formula": "La2MnCu3Ge4", "space_group": "P-4m2", "property": "electric field gradients and quadrupole couplings", "method": {"name": "r²SCAN", "program": "dft", "known_error": "In our tests on 74 crystals, none a known magnet or with a U, 83 quadrupole couplings lay typically 10% from the measured ones, but small ones can be far off, and in four salts with nearly degenerate d orbitals Fe's Mössbauer splittings were mostly 1.6 to 3 times too large."}, "notes": ["The gradients are those of the magnetic state, whose order, uneven filling of the orbitals or slight distortion can give a site a gradient or an asymmetry that the structure's symmetry forbids. An NQR line leaves out the hyperfine field of that order, which would split it.", "The remaining notes are on the crystal's structure and ground state.", "r²SCAN can give a metal moments that are too large, or that the real one lacks, and can choose the wrong order."], "caution": "Some of these results are doubtful; see the notes after them.", "structure": {"cell": {"a": 4.268, "c": 10.198}, "sites": [["La", "2g", 0, 0.5, 0.2565], ["Mn", "1a", 0, 0, 0], ["Cu", "1b", 0.5, 0.5, 0], ["Cu", "2g", 0, 0.5, 0.6237], ["Ge", "1c", 0.5, 0.5, 0.5], ["Ge", "1d", 0, 0, 0.5], ["Ge", "2g", 0, 0.5, 0.8644]], "relaxed_in": "r²SCAN", "starting_structure": "a calculated one from the Alexandria database"}, "values": {"sites": null}, "ground_state": {"method": "r²SCAN", "program": "dft", "energy_above_hull_meV_per_atom": 30, "magnetic_order": "ferromagnetic"}, "notes_on_the_results": {"notes": ["The gradients are for atoms at rest. Vzz is the tensor's principal value of largest size, in 10²¹ V/m², and η its asymmetry. C_Q is the size of eQVzz/h, for ⁶³Cu, which has spin 3/2 and Q = −220 mb (Stone, IAEA, INDC(NDS)-0833, 2021). A site's number counts its element's sites in the structure's order. None is given as a value, since a gradient at Cu didn't settle.", "At Cu1, Vzz = +0.23 along c and η = 0, so ⁶³Cu has C_Q = 1.20 MHz and its NQR line at 0.602 MHz.", "The gradient at Cu2 didn't settle, since its Vzz of about −0.22 changes by 0.07 on a coarser mesh of k-points.", "By Löwdin's projections, Cu1's d orbitals hold 9.71 electrons, and dxy + dx²−y² − (dxz + dyz)/2 − dz² is +0.01, with z along the axis of Vzz. These counts move charge from anions to cations, so they compare only between sites with like neighbours, and to about 0.03 electron. A positive imbalance makes Vzz more positive, but uneven p orbitals, which aren't counted, often outweigh it.", "Vzz at other sites: La +4.27, Mn −0.52, Ge1 −12.9, Ge2 −13.4, Ge3 −4.58.", "At another element's site that isn't called unsure, a coarser mesh of k-points may change the gradient by up to a quarter, or by 0.04 × 10²¹ V/m² where it is small."]}, "run_times": {"this_property": ["r²SCAN single point with electric field gradients, 2 runs (10 atoms, spin-polarised): 73 s (968 k-points) and 3.7 min (2,250 k-points) on 16 vCPUs (AMD EPYC).", "r²SCAN single point (10 atoms, 512 k-points, spin-polarised): 49 s on 16 vCPUs (AMD EPYC).", "Together these used 91 vCPU-minutes."]}}